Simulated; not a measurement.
{"formula": "Mn5Pd6Ge", "space_group": "C2/m", "property": "magnetocrystalline anisotropy and orbital moments", "method": {"name": "r²SCAN with spin–orbit coupling, in the projected form, by second variation, summed by tetrahedra, without the spins' canting", "program": "dft", "known_error": "On 20 ferromagnetic metals in our tests, given their measured structures and orders, it had the measured easy direction for 16 and the anisotropy constant within a factor of two for 10, but another order can reverse its sign. r²SCAN has no unique form for spins that can tilt. On 60 random magnets with small cells, in the DFT code but with smearing, older PAW data and coarser k-meshes, the spin–orbit part in its multicollinear form, which we trust less, differed from the projected form's by a median of 21%, and had the other sign for 6."}, "notes": ["The anisotropy field is 2K/M, the magnetic hardness is √(K/μ₀M²), and the bound on the energy product is for a coercivity as large as that field.", "The anisotropy is for 0 K, and includes the dipolar energy. We haven't tested the orbital moments against measurements.", "The remaining notes are on the crystal's structure and ground state.", "r²SCAN can give a metal moments that are too large, or that the real one lacks, and can choose the wrong order.", "r²SCAN's large moments on Mn made several metals' volumes over 5% too large in our tests."], "structure": {"cell": {"a": 13.548, "b": 5.738, "c": 4.596, "beta": 96.75}, "sites": [["Mn", "2a", 0, 0, 0], ["Mn", "4i", 0.1676, 0, 0.6595], ["Mn", "4i", 0.3278, 0, 0.336], ["Pd", "4h", 0, 0.2546, 0.5], ["Pd", "8j", 0.1638, 0.2526, 0.1577], ["Ge", "2b", 0, 0.5, 0]], "relaxed_in": "r²SCAN", "starting_structure": "a calculated one from the Alexandria database"}, "values": {"anisotropy_constant_MJ_per_m3": 0.069, "anisotropy_energy_meV_per_magnetic_atom": 0.015, "easy_axis": "b", "hard_axis": "[0.20 0 1]", "direction_is_clear_of_the_k_point_error": true, "anisotropy_field_T": 0.62, "magnetic_hardness_parameter": 1.05, "bound_on_the_energy_product_kJ_per_m3": 15, "spin_magnetisation_T": 0.28, "orbital_moments_μB": {"spins along b": {"Mn1": 0.012, "Mn2": 0.013, "Mn3": 0.013, "Pd1": 0.003, "Pd2": 0.003}, "spins along [2 0 −3]": {"Mn1": 0.014, "Mn2": 0.012, "Mn3": 0.013, "Pd1": 0.005, "Pd2": 0.003}}}, "ground_state": {"method": "r²SCAN", "program": "dft", "energy_above_hull_meV_per_atom": 37, "magnetic_order": "ferrimagnetic"}, "notes_on_the_results": {"notes": ["In the calculated order, spins are opposed in all of the Mn2–Mn3 pairs at 2.77 Å and in all at 2.87 Å. An element's sites are numbered as they come in the structure. The real crystal's pattern can be another.", "Spin–orbit coupling is added to the collinear state by second variation. In r²SCAN the spin moments within atomic spheres are Mn1 4.10, Mn2 −4.16, Mn3 4.10, Pd1 0.06, Pd2 0.04, Ge −0.05 μB.", "The easiest direction is b. Spins along [2 0 −3] cost 0.0152 meV per magnetic atom more, and along [0.20 0 1], the hardest, 0.0916. The barrier between the first two is K = 0.069 MJ/m³, to within about 0.016 from the k-points and how they are summed.", "In meV per magnetic atom, the energy along [2 0 −3] less that along b is made of +0.0103 from spin–orbit coupling in second variation with smearing, +0.0015 from removing the smearing and +0.0035 from the dipolar fields between the atoms (without a sample's shape). Half the change in each element's spin–orbit energy is Mn −0.0025, Pd +0.0077, Ge +0.0044. That splits what two elements cause together equally between them, and would add up to the first part if second order were exact.", "Orbital moments are means over a site's atoms, projected on orthogonalised (Löwdin) atomic orbitals, in second variation, and positive where parallel to the atom's spin.", "The dipolar part is summed over the spin density of the run without spin–orbit coupling. It leaves out each atom's field on itself, taking an atom to be all the points that lie nearest to it. With touching spheres as the atoms, it would be +0.0036 meV per magnetic atom, in place of +0.0035.", "In its projected form, r²SCAN sees the spin density only along the direction that is being tested, so a tilt of the spins away from that direction has no exchange field. Symmetry lets the spins cant when they lie along some of these directions. The projected form leaves out the energy of that canting, which can exceed the whole anisotropy, and reverse its sign.", "The finest k-mesh has 1,944 points. The directions' energies are summed on it by tetrahedra, which have no smearing but converge more slowly with the k-mesh. The density, the spin and orbital moments and the elements' shares have a Gaussian smearing of 0.1 eV. The PAW data and the cutoff, of 528 eV, are the defaults of the DFT code."]}, "run_times": {"this_property": ["r²SCAN single point (12 atoms, 243 k-points, spin-polarised): 27 s on 8 vCPUs (Intel Xeon).", "NumPy and SciPy, dipolar sum over the spin density: 6 s on 8 vCPUs (Intel Xeon).", "r²SCAN single point with force-theorem magnetic anisotropy, continued from the converged state (12 atoms, 243 k-points, 1,944-point k-mesh for the non-self-consistent bands, spin-polarised): 6.0 min on 8 vCPUs (Intel Xeon).", "Together these used 52 vCPU-minutes."]}}